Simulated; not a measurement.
{"formula": "Cu2ZnSnSe3S", "space_group": "Cm", "property": "Seebeck coefficient against doping and temperature", "of": {"carriers": "holes"}, "method": {"name": "Boltzmann equation at a constant relaxation time, on HSE06's bands with spin–orbit coupling, as our own script fitted them to its levels and r²SCAN's", "program": "The DFT code and BoltzTraP2 26.3.1", "known_error": "In our tests on five undoped semimetals at 300 K, it had the wrong sign in two, and missed the measured coefficients by 8 to 79 μV/K, while it gave another, Fe₂VAl, a false gap of about 1 eV. In later tests with the DFT code on ScAs and WSi₂, whose bands overlap by over 1 eV, it had the right signs, and missed their small coefficients by up to 7 μV/K. In our tests on 16 doped crystals with gaps under 1 eV in r²SCAN, it missed 66 measured coefficients by 20 μV/K in the median, and nine in ten by under 70."}, "notes": ["BoltzTraP2 interpolated the bands from 431 k-points that symmetry leaves distinct, and misses further points near the edges by about 2 meV.", "Each mass is that of one parabolic band with as many holes and the same conductivity or Seebeck coefficient. Those are of the holes alone, and count the undoped crystal's own among them.", "The values without an axis are for grains of all orientations side by side. In so low a symmetry the axes are the conductivity's principal ones, which are found anew at each doping and temperature.", "While one sign of carrier conducts, the coefficient depends on how the relaxation time changes with energy, and not on its length. The second set of values has scattering in proportion to the density of states, which in doped crystals missed measurements by more, nearly always falling short, and sometimes had the wrong sign.", "Doping only moves the Fermi level in the static crystal's bands, which is crude at 10²¹ per cm³. Phonon drag and polarons are left out, and whether the crystal can be so doped or so heated isn't calculated.", "The remaining notes are on the crystal's structure and ground state.", "r²SCAN puts Cu's and Ag's filled d levels too high, so such a compound's gap is typically 0.6 to 1.1 eV too narrow, and can close."], "caution": "Some of these results are doubtful; see the notes after them.", "values": {"net_doping_per_cm3": [1e+18, 1e+19, 1e+20, 1e+21], "seebeck_coefficient_microvolt_per_K": {"300 K": [451, 264, 136, 47], "600 K": [598, 405, 228, 95], "900 K": [285, 476, 293, 136]}, "seebeck_coefficient_with_scattering_by_density_of_states_microvolt_per_K": {"300 K": [346, 164, 56, 11], "600 K": [443, 288, 128, 34], "900 K": [-391, 241, 186, 59]}, "seebeck_coefficient_by_axis_microvolt_per_K": {"best conducting": {"300 K": [427, 240, 116, 44], "600 K": [571, 378, 207, 91], "900 K": [341, 457, 276, 132]}, "second": {"300 K": [478, 288, 148, 44], "600 K": [614, 420, 237, 91], "900 K": [271, 480, 295, 130]}, "third": {"300 K": [519, 332, 173, 52], "600 K": [645, 451, 260, 104], "900 K": [214, 504, 318, 148]}}, "conductivity_over_relaxation_time_1e18_per_ohm_m_s": {"300 K": [0.055, 0.53, 4.4, 38], "600 K": [0.045, 0.45, 4.2, 37], "900 K": [0.066, 0.41, 4.0, 35]}, "conductivity_over_relaxation_time_by_axis_1e18_per_ohm_m_s": {"best conducting": {"300 K": [0.11, 0.98, 6.7, 46], "600 K": [0.069, 0.68, 6.0, 44], "900 K": [0.084, 0.56, 5.2, 42]}, "second": {"300 K": [0.039, 0.39, 3.6, 36], "600 K": [0.038, 0.38, 3.7, 34], "900 K": [0.06, 0.36, 3.5, 32]}, "third": {"300 K": [0.021, 0.22, 2.7, 34], "600 K": [0.028, 0.28, 3.0, 33], "900 K": [0.056, 0.31, 3.1, 32]}}, "undoped_seebeck_coefficient_microvolt_per_K": {"600 K": -356, "900 K": -226}, "undoped_seebeck_coefficient_with_scattering_by_density_of_states_microvolt_per_K": {"600 K": -571, "900 K": -375}, "undoped_seebeck_coefficient_by_axis_microvolt_per_K": {"best conducting": {"600 K": -259, "900 K": -171}, "second": {"600 K": -376, "900 K": -284}, "third": {"600 K": -453, "900 K": -230}}, "undoped_conductivity_over_relaxation_time_1e18_per_ohm_m_s": {"600 K": 0.0043, "900 K": 0.076}, "undoped_conductivity_over_relaxation_time_by_axis_1e18_per_ohm_m_s": {"best conducting": {"600 K": 0.0049, "900 K": 0.084}, "second": {"600 K": 0.004, "900 K": 0.074}, "third": {"600 K": 0.004, "900 K": 0.071}}, "undoped_carriers_of_each_sign_per_cm3": {"600 K": 1.8e+16, "900 K": 3.8e+17}, "fermi_level_below_the_valence_band_top_eV": {"300 K": [-0.06, 0.0, 0.09, 0.29], "600 K": [-0.21, -0.09, 0.05, 0.27], "900 K": [-0.37, -0.2, -0.01, 0.24]}, "conductivity_mass_in_electron_masses": {"300 K": [0.51, 0.53, 0.65, 0.74], "600 K": [0.63, 0.63, 0.66, 0.76], "900 K": [0.69, 0.7, 0.71, 0.8]}, "seebeck_mass_in_electron_masses": {"300 K": [0.72, 0.76, 1.1, 1.6], "600 K": [1.1, 1.2, 1.3, 1.7], "900 K": [1.4, 1.4, 1.5, 1.8]}, "highest_power_factor_over_relaxation_time_1e10_W_per_m_K2_s": {"300 K": 10, "600 K": 33, "900 K": 65}, "doping_at_that_power_factor_per_cm3": {"300 K": 3e+20, "600 K": 1e+21, "900 K": 1e+21}, "seebeck_coefficient_at_that_power_factor_microvolt_per_K": {"300 K": 91, "600 K": 95, "900 K": 136}, "with_a_coefficient_of_at_least_100_microvolt_per_K": {"highest_power_factor_over_relaxation_time_1e10_W_per_m_K2_s": {"300 K": 10, "600 K": 33}, "doping_at_that_power_factor_per_cm3": {"300 K": 2e+20, "600 K": 9e+20}, "seebeck_coefficient_at_that_power_factor_microvolt_per_K": {"300 K": 100, "600 K": 101}}, "gap_of_these_bands_eV": 0.68}, "structure": {"cell": {"a": 7.919, "b": 7.966, "c": 6.894, "beta": 125.12}, "sites": [["Cu", "4b", 0, 0.2357, 0], ["Zn", "2a", -0.0032, 0, 0.4789], ["Sn", "2a", 0.4885, 0, 0.4852], ["Se", "2a", 0.615, 0, 0.2141], ["Se", "4b", 0.1282, 0.24, 0.7553], ["S", "2a", 0.1062, 0, 0.2249]], "relaxed_in": "r²SCAN", "starting_structure": "a calculated one from the Materials Project"}, "ground_state": {"method": "r²SCAN", "program": "dft", "energy_above_hull_meV_per_atom": 20, "magnetic_order": "none"}, "notes_on_the_results": {"notes": ["The bands are r²SCAN's, corrected by a fit to HSE06's own levels at 52 k-points. Near the edges the fit misses a point that is left out of it by about 16 meV, on average.", "The bands have a gap of 0.68 eV, against a gap of 0.03 eV in r²SCAN with spin–orbit coupling. HSE06 was made self-consistent on a thin k-mesh, which can widen a narrow gap by about 0.05 eV.", "Within 0.3 eV of their top, the valence bands have maxima at Γ (one valley). Near the valence band's top the fit misses one of HSE06's own levels by 77 meV, so a valley there may be only the fit's, and the holes' masses and coefficients may be well off.", "If the real crystal has a gap, even HSE06 may leave it too narrow or closed, since the structure was relaxed without one, which can move the bonds that set it.", "The undoped crystal's own electrons and holes change the coefficient by 10 μV/K or more up to 10¹⁸ per cm³ at 900 K, and the second set's often at heavier doping and lower temperature too. Those values hang on the gap, and on giving electrons and holes the same relaxation time.", "The undoped values hang on the gap, and the coefficient above all on the assumption that electrons and holes have the same relaxation time. At 600 K they hold only for a perfect crystal, since a real one's defects can outnumber so few carriers. At 300 K the gap is too wide for the sums to give them.", "The highest power factor is sought among the dopings of 10¹⁷ to 10²¹ per cm³ that give the coefficient the carriers' own sign, and leave the Fermi level within 0.5 eV of the gap. At 600 and 900 K it is still rising at one of those limits. At 300 and 600 K its coefficient is under 100 μV/K in size, so the carriers' own conduction of heat would leave a poor thermoelectric."]}, "run_times": {"this_property": ["r²SCAN+SOC single point with band energies, 9 runs (8 atoms, 288 k-points): from 29 s (bands at 10 k-points) to 59 s (bands at 97 k-points) on 16 vCPUs (AMD EPYC), summing to 6.6 min.", "Gaussian-process model of a hybrid's correction to the bands, 4 runs: 2 to 3 s each on 4 vCPUs (Intel Xeon), summing to 9 s.", "HSE06+SOC single point with band energies, 3 runs (8 atoms, 3×3×3 k-mesh, light settings): from 82 s (bands at 12 k-points) to 2.2 min (bands at 18 k-points) on 16 vCPUs (AMD EPYC), summing to 5.3 min.", "BoltzTraP2, band interpolation and Boltzmann transport (8 atoms, 8 bands, 431 irreducible k-points): 18 s on 4 vCPUs (Intel Xeon).", "BoltzTraP2, band interpolation and search for valleys (8 atoms, 8 bands, 431 irreducible k-points): 19 s on 4 vCPUs (Intel Xeon).", "Together these used 3.2 vCPU-hours."]}}